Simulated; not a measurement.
{"formula": "Ti6InGa", "space_group": "P-6m2", "property": "optical response and colour of a metal", "method": {"name": "r²SCAN", "program": "dft", "known_error": "In our tests on 21 metals, its reflectance near 633 nm missed the measured one by 4 percentage points in the median, but by 19 to 28 in copper, TiN and AuAl₂, and in an earlier test by 38 in VN."}, "notes": ["The spectrum is that of independent particles, without local fields or spin–orbit coupling. The free electrons' damping isn't calculated, but taken as 0.1 eV. The transitions between bands are smeared by 0.1 eV, and their lifetimes, which would smooth peaks and dips, are left out.", "A reflectance is a flat surface's at normal incidence, and the colour is that of its mirror reflection in daylight. They and ε are means over polarisations. The film is free-standing and has that mean ε, and the sunlight is AM1.5G. The sphere is far smaller than the wavelength, and a value for a range is a mean over photon energy. The dip is the lowest clear local minimum from 390 to 750 nm, and its place is only rough.", "These are the figures of the magnetic order that is given, and can change much with that order. The plasma energy and colour can be far off if the moments are false.", "The lowest plasmon is taken as the first energy at which ε₁ rises through zero with an ε₂ under 2, or under 5 if that zero is sharp. The strongest peak of energy loss can lie far higher. Over 8 eV ε₁ often grazes zero, so the plasmon can be many eV wide, and another zero could have counted. Its energy hasn't been tested against measurement."], "values": {"unscreened_plasma_energy_of_free_electrons_eV": 1.86, "least_unscreened_plasma_energy_over_polarisations_eV": 1.73, "polarisation_of_plasmon_and_onset": "along c", "lowest_plasmon_eV": 14.74, "interband_onset_eV": null, "reflectance_percent": {"450 nm": 52, "550 nm": 53, "633 nm": 56, "650 nm": 55}, "permittivity_at_633_nm": {"ε1": 1.2, "ε2": 24}, "dip_in_reflectance": {"wavelength_nm": 410, "reflectance_percent": 49}, "interband_ε2": {"0.5 eV": 85, "0.75 eV": 63, "1 eV": 48, "1.25 eV": 32, "1.5 eV": 21, "2 eV": 23, "3 eV": 15, "5 eV": 6.9}, "colour_CIELAB": {"L*": 78, "a*": 3, "b*": 2, "C*": 3}, "sunlight_absorbed_by_an_opaque_piece_percent": 42, "daylight_through_a_10_nm_film_percent": 23, "width_of_hyperbolic_range_eV": 0.0, "absorption_of_a_small_sphere_in_water_um2_per_um3": {"400 to 700 nm": 15, "700 to 1350 nm": 5.3}, "mean_interband_ε2_from_800_to_2500_nm": 49}, "structure": {"cell": {"a": 5.799, "c": 4.728}, "sites": [["Ti", "3j", 0.4967, 0.5033, 0], ["Ti", "3k", 0.8326, 0.1674, 0.5], ["In", "1a", 0, 0, 0], ["Ga", "1d", "1/3", "2/3", 0.5]], "relaxed_in": "r²SCAN", "starting_structure": "a calculated one from the Open Quantum Materials Database"}, "ground_state": {"method": "r²SCAN", "program": "dft", "energy_above_hull_meV_per_atom": 24, "magnetic_order": "ferrimagnetic"}, "notes_on_the_results": {"notes": ["The free electrons' plasma energy is 1.86 eV (1.7 across c and 2.1 along c). The plasmon is given for light polarised along c, where the crystal conducts best. That polarisation's ε₁ first rises through zero at 0.25 eV, but with an ε₂ of 130 that is too damped to count as a plasmon. The lowest zero that is sharp, or has little loss, is the plasmon at 14.74 eV.", "Up to 8 eV, the mean ε₂ of the transitions between bands has a local peak of 8.7 at 6.0 eV. For light polarised along c, the ε₂ of the transitions between bands is already over 1 at 0.3 eV, the lowest energy that is looked at, so no onset is given. A clear window, in which it stays under 1 just above the plasmon, is looked for only where the plasmon lies under 5 eV.", "The absorption of a small sphere of it in water has no strong, clear peak between 0.5 and 5 eV, but rises to 67 μm² per μm³ by 5 eV. The sphere's plasmon needs ε₁ near −3.5 and a small ε₂.", "From 0.68 eV to 0.96 eV, ε₁ is negative for one polarisation and positive for another, and that is the widest of several such stretches. But to count as hyperbolic it has to be larger in size than ε₂ in both, and no such range is 0.05 eV wide. Within that stretch it comes nearest at 0.80 eV, where ε is 6.4 + 58i across c and −8.5 + 62i along c.", "The remaining notes are on the crystal's structure and ground state.", "Its opposed Ti moments are equal, as in an antiferromagnet, and it counts as ferrimagnetic only because no symmetry relates their sites. Only some starts reach its moments, and DFT often gives such a metal moments that the real one lacks, so this one's may not be real."]}, "run_times": {"this_property": ["r²SCAN single point with independent-particle optics (8 atoms, 891 k-points, 122 bands, k·p interpolation between the k-points, spin-polarised): 2.8 min on 4 vCPUs (Intel Xeon)."]}}